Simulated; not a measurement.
{"formula": "Hg2CrTa2Se6", "space_group": "C2/m", "property": "band gap", "method": {"name": "HSE06, without phonons or spin–orbit coupling", "program": "dft", "known_error": "In our tests HSE06 and r²SCAN disagreed on which magnets are half-metals, as on Co₂MnSi and Co₂FeSi, and we have no test of one spin's gap against measurement."}, "notes": ["HSE06 exaggerates a metal's splitting of the spins, and can make a half-metal of one that really has no such gap, or no moments.", "The calculation keeps the crystal's symmetry, so it could miss a gap that needs orbitals or charges to order, or atoms to pair.", "Spin–orbit coupling, which is left out, can open a gap in a partly filled 4d or 5d shell.", "The remaining notes are on the crystal's structure and ground state.", "Without a U, r²SCAN+rVV10 can turn an insulating sulfide or selenide with moments into a metal, as r²SCAN did GaV₄S₈ in our tests, though most such metals had no gap in HSE06 either.", "r²SCAN+rVV10 can give a metal moments that are too large, or that the real one lacks, and can choose the wrong order."], "caution": "The crystal's structure or ground state is in some doubt; see the notes after the results.", "values": {"band_gap_eV": 0.0, "gap_of_one_spin_eV": 0.62}, "structure": {"cell": {"a": 6.072, "b": 10.513, "c": 9.114, "beta": 104.7}, "sites": [["Hg", "4g", 0, 0.1789, 0], ["Cr", "2c", 0, 0, 0.5], ["Ta", "4h", 0, 0.3331, 0.5], ["Se", "4i", 0.2583, 0, 0.3218], ["Se", "8j", 0.2313, 0.163, 0.6788]], "relaxed_in": "r²SCAN+rVV10", "starting_structure": "a calculated one from the Alexandria database"}, "ground_state": {"method": "r²SCAN+rVV10", "program": "dft", "energy_above_hull_meV_per_atom": 84, "band_gap_eV": 0.0, "band_gap_with_spin_orbit_eV": 0.0, "magnetic_order": "ferromagnetic", "kind_of_order_is_decided_in_this_method": false}, "notes_on_the_results": {"notes": ["It is a half-metal in HSE06: the majority spin has a gap of 0.62 eV, with the Fermi level about 0.4 eV above the gap's lower edge.", "In r²SCAN+rVV10 it is a half-metal too.", "The remaining notes are on the crystal's structure and ground state.", "The crystal's strongest bonds, judged by their lengths, formed layers before its relaxation, and now form a three-dimensional network.", "The magnetic order is undecided, since the lowest states are too close to rank with confidence."]}, "run_times": {"this_property": ["HSE06 single point with band energies (11 atoms, 63 k-points, bands at 11 k-points, spin-polarised): 2.3 min on 16 vCPUs (Intel Xeon).", "HSE06 single point with band energies (11 atoms, 63 k-points, bands at 11 k-points, spin-polarised): 77 s on 32 vCPUs (Intel Xeon).", "PBEsol+U single point, 6 runs (11 atoms, 12 k-points, spin-polarised): 12 to 23 s each on 4 vCPUs (Intel Xeon), summing to 1.7 min.", "PBEsol+U search for the lowest filling of the orbitals (11 atoms, 12 k-points, spin-polarised, light settings): 1.8 min on 4 vCPUs (Intel Xeon).", "Together these used 92 vCPU-minutes."]}}